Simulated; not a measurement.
{"material": "amorphous SiO₂/largely crystalline HfO₂ with an oxide layer of 50% In and 50% Sc", "family": "dipole layers between amorphous silica and largely crystalline hafnia", "design": {"dopant": "In", "codopant": "Sc", "share": 50}, "added_cations_1e14_per_cm2": {"In": 3.63, "Sc": 3.63}, "method": "Learned potentials made this structure. NEP89 quenched the two films, and PET-MAD relaxed them, and then, with every mass set to 25 u, melted the middle of the stack at 5000 K, held it at 3200 K for 4.5 ps, cooled it to 1400 K in 9 ps and then to 100 K, and relaxed it. r²SCAN at 500 eV (PAW, Γ point, dipole correction) then relaxed it for up to 12 steps, towards 0.12 eV/Å. Atoms tagged 0 stayed where the potentials put them, and those tagged 2 moved as one body. The undoped stacks' and crystalline oxides' values were calculated beforehand in the DFT code, with the same PAW files. A threshold shift is the vacuum step of a blank, which is the same stack with a layer of HfO₂, less this stack's.", "check_against_measurements": "This method missed its check: for six elements, differences between mean shifts were 0.32 V off, where 0.25 was allowed and predicting no change gives 0.44. That supports a large change's direction, and not its size. The other quantities are unchecked. No measured shift was compared for In. Measured with Sc alone, in other stacks: −0.05 V for a whole film of its oxide, with fixed charge taken out (Adachi et al., ECS Transactions 11(4), 157, 2007).", "limits": "There is no silicon channel, gate metal or fixed charge, and the layer was put at the interface by hand. The potentials have no explicit long-range electrostatics. PET-MAD's energies favour large dipoles more than r²SCAN's do, so it probably exaggerates differences between layers. The slab's free faces can set its gap. The melt's height is fixed by an assumed volume for each oxide, which the added thickness mostly repeats.", "note": "This is one small glass. Its step scatters from glass to glass by 0.6 to 1.2 V, depending on the layer, so only the mean of many is a prediction. A state's shares are as the DFT code divides it among the atoms, and another division would give other shares.", "zero_of_the_shifts": "The blank only adds HfO₂ to HfO₂, which should shift nothing, yet its vacuum step lies 0.26 ± 0.05 V from that of the stack with no layer, for an unknown cause. So the zero of these shifts is unsure by about that much, and those from the blank were mostly more negative than the measured ones. This layer's mean shift is negative from the blank and positive from the stack with no layer, so the calculation doesn't show which way it moves a threshold.", "threshold_shift_of_all_cells_V": {"mean": -0.08, "standard_error": 0.066, "cells": 127, "mean_from_the_stack_with_no_layer": 0.192}, "r2SCAN": {"vacuum_step_hafnia_less_silica_eV": -1.435, "slab_gap_eV": 3.179, "highest_filled_state_shares": {"Si": 0.01, "O": 0.93, "Hf": 0.0, "Sc": 0.02, "In": 0.03}, "lowest_empty_state_shares": {"Si": 0.03, "O": 0.55, "Hf": 0.03, "Sc": 0.03, "In": 0.36}, "threshold_shift_V": -0.17, "largest_force_left_eV_per_angstrom": 0.105, "dopants": {"In": {"effective_coordination_number": 3.91, "oxygen_bond_angstrom": 2.075, "share_of_its_oxygens_on_Si": 0.36, "share_of_its_oxygens_on_Hf": 0.5}, "Sc": {"effective_coordination_number": 5.03, "oxygen_bond_angstrom": 2.083, "share_of_its_oxygens_on_Si": 0.42, "share_of_its_oxygens_on_Hf": 0.53}}, "Si_O_Si_bridges": 41, "oxygens_on_one_Si": 14, "O_O_bonds": 0}, "structure_from_the_learned_potentials": {"cell_angstrom": [10.5, 10.5, 29.0], "elements": "Si Si O O Si O O Si O Si Si Si O O O O Si Si O O O O Si O O O O O Si O Si O O O O O Si O Si O Si O O O O O O O O O Si O Si Si Si Si O Si O O O O O Si Si O O O O O O Si O Hf O Hf O O O O O O O O O Hf O Hf Hf O O O O O O Hf Hf O Hf Hf O O O O O O Hf Hf O Hf Hf Hf O O Hf O Hf O O Hf O Hf O O Hf Hf O Hf O O O O O O Hf O O O O Hf O Hf O O O Sc O O O O O Sc In O In In O O In Sc O O Sc O", "tags": "01100001000110100010110101011010010101101011100000010111000111101101010122212111112121121221121211112112222111212221222222221211222111221122111111111111111111111111", "positions_angstrom": [[4.136, 7.156, 6.39], [7.472, 2.106, 12.758], [6.917, 3.118, 13.925], [8.192, 3.64, 8.709], [0.783, 10.255, 6.042], [3.46, 0.611, 9.074], [5.888, 6.121, 8.609], [4.002, 6.364, 11.656], [10.328, 5.417, 7.987], [1.398, 2.364, 6.536], [1.23, 7.497, 5.962], [7.71, 9.954, 16.334], [8.703, 1.3, 13.408], [1.045, 3.868, 6.112], [2.525, 2.831, 10.088], [9.166, 0.664, 8.908], [3.33, 0.616, 7.467], [4.938, 7.411, 9.006], [3.21, 3.947, 15.21], [4.761, 0.127, 6.928], [0.223, 9.062, 14.479], [0.349, 7.758, 16.54], [5.347, 4.935, 7.587], [3.46, 0.907, 11.639], [4.253, 4.158, 8.496], [8.292, 8.682, 15.431], [7.31, 9.97, 7.143], [1.276, 6.331, 9.956], [9.042, 6.789, 11.001], [4.71, 5.647, 6.271], [8.695, 3.664, 10.258], [0.608, 2.029, 7.917], [0.932, 1.259, 5.407], [1.056, 0.708, 10.224], [3.703, 7.352, 7.949], [3.632, 4.999, 10.876], [5.804, 9.42, 7.212], [5.045, 2.758, 10.605], [9.802, 7.984, 15.324], [8.168, 1.87, 6.762], [10.464, 1.552, 9.33], [9.794, 10.191, 6.639], [8.79, 0.651, 16.115], [6.135, 1.186, 12.399], [10.336, 6.987, 11.985], [0.265, 6.257, 5.518], [1.03, 7.616, 7.591], [5.348, 8.243, 6.144], [2.071, 10.156, 7.061], [5.714, 8.797, 8.715], [7.937, 3.423, 7.135], [10.087, 2.834, 10.225], [8.584, 0.428, 7.386], [2.6, 1.207, 10.288], [3.89, 3.71, 9.978], [1.212, 6.198, 11.6], [6.418, 3.913, 6.958], [10.377, 4.962, 6.425], [2.784, 7.264, 5.534], [4.572, 7.418, 10.569], [8.828, 5.194, 10.749], [7.8, 2.917, 11.381], [9.418, 6.387, 15.076], [0.256, 6.779, 8.756], [4.749, 1.892, 11.972], [7.766, 7.42, 11.755], [2.973, 2.084, 6.838], [9.459, 7.425, 9.529], [0.846, 8.879, 5.191], [1.074, 4.718, 12.216], [8.918, 4.305, 6.18], [9.647, 5.181, 16.219], [3.47, 0.438, 23.745], [10.09, 7.436, 22.281], [5.956, 2.186, 21.981], [8.31, 5.694, 19.63], [5.954, 5.686, 21.988], [0.857, 0.391, 16.384], [4.536, 2.084, 18.136], [9.905, 2.234, 18.281], [4.581, 7.344, 20.085], [1.229, 1.972, 14.255], [0.705, 9.184, 21.989], [5.781, 3.564, 16.29], [0.702, 5.687, 21.994], [0.601, 7.541, 18.574], [4.287, 5.576, 17.966], [2.177, 2.187, 23.373], [2.083, 9.127, 15.909], [8.719, 3.935, 23.75], [8.679, 2.192, 21.786], [9.943, 9.279, 18.395], [2.058, 0.467, 19.726], [3.432, 2.193, 21.789], [9.769, 0.503, 20.169], [10.09, 3.936, 22.278], [3.224, 2.196, 19.658], [6.876, 5.683, 18.15], [0.601, 3.937, 18.454], [8.414, 2.199, 19.674], [5.955, 9.185, 21.986], [7.123, 2.222, 18.021], [4.564, 3.956, 20.061], [3.431, 9.184, 21.792], [3.468, 3.936, 23.748], [8.677, 5.685, 21.793], [2.176, 5.685, 23.378], [3.303, 9.202, 19.654], [2.009, 9.084, 17.987], [8.427, 9.245, 19.705], [2.176, 9.184, 23.376], [0.544, 0.513, 18.376], [8.719, 0.439, 23.74], [8.717, 7.436, 23.751], [7.425, 9.184, 23.374], [9.795, 7.325, 20.105], [10.093, 0.436, 22.273], [6.277, 3.935, 23.799], [3.427, 5.685, 21.791], [7.427, 2.187, 23.37], [3.467, 7.435, 23.746], [4.843, 0.437, 22.275], [6.28, 0.438, 23.799], [1.027, 3.934, 23.805], [3.187, 5.7, 19.717], [7.425, 5.685, 23.376], [2.03, 3.912, 19.906], [5.812, 3.947, 18.297], [1.03, 0.437, 23.799], [1.027, 7.438, 23.809], [6.277, 7.436, 23.802], [5.033, 5.975, 12.814], [7.278, 3.918, 19.872], [4.558, 0.448, 20.13], [4.839, 3.936, 22.274], [8.679, 9.182, 21.791], [0.676, 4.578, 16.279], [7.365, 9.262, 17.802], [0.705, 2.188, 21.986], [4.84, 7.434, 22.275], [9.81, 4.071, 20.068], [5.799, 0.464, 18.299], [7.296, 7.535, 19.811], [2.079, 7.524, 19.984], [9.592, 5.688, 17.88], [7.437, 2.425, 15.907], [1.694, 5.779, 18.251], [7.241, 0.425, 19.783], [3.012, 7.432, 15.623], [2.561, 6.904, 12.202], [8.678, 3.942, 16.034], [5.335, 4.305, 14.508], [2.175, 3.506, 13.315], [4.744, 9.188, 18.225], [2.582, 1.882, 15.934], [2.701, 5.606, 16.345], [1.925, 2.385, 17.903], [6.341, 5.953, 15.081], [6.934, 6.745, 13.421], [10.206, 0.664, 14.597], [6.341, 0.335, 16.196], [4.199, 2.938, 13.094], [5.811, 7.383, 18.438], [3.367, 0.049, 15.573]]}, "structure_after_r2SCAN": {"cell_angstrom": [10.5, 10.5, 29.0], "elements": "Si Si O O Si O O Si O Si Si Si O O O O Si Si O O O O Si O O O O O Si O Si O O O O O Si O Si O Si O O O O O O O O O Si O Si Si Si Si O Si O O O O O Si Si O O O O O O Si O Hf O Hf O O O O O O O O O Hf O Hf Hf O O O O O O Hf Hf O Hf Hf O O O O O O Hf Hf O Hf Hf Hf O O Hf O Hf O O Hf O Hf O O Hf Hf O Hf O O O O O O Hf O O O O Hf O Hf O O O Sc O O O O O Sc In O In In O O In Sc O O Sc O", "tags": "01100001000110100010110101011010010101101011100000010111000111101101010122212111112121121221121211112112222111212221222222221211222111221122111111111111111111111111", "positions_angstrom": [[4.136, 7.156, 6.39], [7.429, 2.254, 12.714], [6.889, 3.308, 13.847], [8.192, 3.64, 8.709], [0.783, 10.255, 6.042], [3.46, 0.611, 9.074], [5.888, 6.121, 8.609], [3.929, 6.406, 11.633], [10.328, 5.417, 7.987], [1.398, 2.364, 6.536], [1.23, 7.497, 5.962], [7.7, 10.35, 16.226], [8.691, 1.478, 13.314], [1.045, 3.868, 6.112], [2.505, 2.84, 10.082], [9.166, 0.664, 8.908], [3.33, 0.616, 7.467], [4.938, 7.411, 9.006], [3.194, 4.293, 15.075], [4.761, 0.127, 6.928], [0.234, 9.41, 14.346], [0.316, 8.154, 16.433], [5.347, 4.935, 7.587], [3.451, 0.934, 11.644], [4.253, 4.158, 8.496], [8.299, 9.09, 15.324], [7.31, 9.97, 7.143], [1.265, 6.389, 9.96], [8.998, 6.877, 10.915], [4.71, 5.647, 6.271], [8.704, 3.725, 10.244], [0.608, 2.029, 7.917], [0.932, 1.259, 5.407], [1.054, 0.714, 10.207], [3.703, 7.352, 7.949], [3.562, 5.01, 10.895], [5.804, 9.42, 7.212], [5.01, 2.796, 10.618], [9.791, 8.367, 15.203], [8.168, 1.87, 6.762], [10.455, 1.562, 9.331], [9.794, 10.191, 6.639], [8.793, 1.043, 16.066], [6.116, 1.279, 12.417], [10.265, 7.15, 11.922], [0.265, 6.257, 5.518], [1.03, 7.616, 7.591], [5.348, 8.243, 6.144], [2.071, 10.156, 7.061], [5.714, 8.797, 8.715], [7.937, 3.423, 7.135], [10.068, 2.841, 10.234], [8.584, 0.428, 7.386], [2.594, 1.212, 10.285], [3.861, 3.732, 9.976], [1.125, 6.314, 11.594], [6.418, 3.913, 6.958], [10.377, 4.962, 6.425], [2.784, 7.264, 5.534], [4.512, 7.439, 10.546], [8.862, 5.266, 10.701], [7.728, 3.038, 11.323], [9.392, 6.777, 14.95], [0.256, 6.779, 8.756], [4.712, 1.946, 11.992], [7.686, 7.522, 11.582], [2.973, 2.084, 6.838], [9.444, 7.471, 9.445], [0.846, 8.879, 5.191], [0.921, 4.85, 12.208], [8.918, 4.305, 6.18], [9.612, 5.574, 16.093], [3.394, 0.863, 23.62], [10.014, 7.86, 22.156], [5.88, 2.611, 21.856], [8.253, 6.108, 19.506], [5.878, 6.11, 21.863], [0.847, 0.729, 16.292], [4.474, 2.479, 17.999], [9.856, 2.646, 18.165], [4.521, 7.75, 19.951], [1.24, 2.243, 14.184], [0.629, 9.609, 21.864], [5.763, 3.912, 16.196], [0.627, 6.111, 21.869], [0.565, 7.946, 18.467], [4.23, 5.947, 17.838], [2.101, 2.611, 23.248], [2.08, 9.488, 15.797], [8.643, 4.359, 23.625], [8.604, 2.616, 21.66], [9.913, 9.68, 18.29], [2.007, 0.875, 19.583], [3.356, 2.618, 21.664], [9.709, 0.921, 20.043], [10.014, 4.361, 22.153], [3.168, 2.609, 19.532], [6.828, 6.098, 18.027], [0.548, 4.346, 18.328], [8.364, 2.614, 19.557], [5.879, 9.61, 21.861], [7.075, 2.618, 17.931], [4.504, 4.361, 19.939], [3.355, 9.609, 21.667], [3.392, 4.36, 23.622], [8.601, 6.11, 21.668], [2.1, 6.109, 23.253], [3.256, 9.606, 19.528], [1.996, 9.441, 17.875], [8.381, 9.649, 19.583], [2.1, 9.609, 23.251], [0.484, 0.924, 18.25], [8.643, 0.863, 23.615], [8.641, 7.86, 23.626], [7.349, 9.609, 23.249], [9.732, 7.735, 19.981], [10.017, 0.861, 22.148], [6.202, 4.359, 23.674], [3.352, 6.11, 21.666], [7.351, 2.611, 23.245], [3.391, 7.86, 23.621], [4.767, 0.861, 22.15], [6.204, 0.862, 23.674], [0.952, 4.359, 23.68], [3.126, 6.108, 19.594], [7.349, 6.109, 23.251], [1.963, 4.322, 19.785], [5.761, 4.366, 18.181], [0.954, 0.862, 23.674], [0.951, 7.862, 23.684], [6.201, 7.861, 23.677], [4.987, 6.062, 12.774], [7.218, 4.335, 19.752], [4.504, 0.871, 20.0], [4.763, 4.36, 22.149], [8.603, 9.607, 21.666], [0.648, 4.982, 16.158], [7.34, 9.668, 17.687], [0.629, 2.612, 21.861], [4.764, 7.858, 22.15], [9.748, 4.494, 19.939], [5.759, 0.875, 18.187], [7.232, 7.952, 19.693], [2.018, 7.93, 19.894], [9.538, 6.083, 17.743], [7.434, 2.79, 15.84], [1.649, 6.191, 18.129], [7.183, 0.822, 19.678], [2.979, 7.791, 15.512], [2.504, 6.958, 12.2], [8.665, 4.324, 15.91], [5.3, 4.537, 14.396], [2.195, 3.728, 13.195], [4.717, 9.599, 18.113], [2.609, 2.24, 15.856], [2.665, 5.956, 16.211], [1.877, 2.806, 17.772], [6.362, 6.197, 14.971], [6.901, 6.954, 13.294], [10.21, 0.984, 14.517], [6.337, 0.736, 16.073], [4.165, 3.015, 13.09], [5.766, 7.798, 18.319], [3.375, 0.401, 15.495]]}, "run_times": ["melt and quench of 2 cells with the learned potential PET-MAD, 64 runs (164 atoms): 2,557 to 7,213 s each on 4 vCPUs (AMD EPYC, Intel Xeon).", "r²SCAN relaxation, 128 runs (164 atoms): 101 to 719 s each on 16 vCPUs (AMD EPYC, Intel Xeon).", "HSE06 single point, 4 runs (164 atoms): 594 to 761 s each on 16 vCPUs (AMD EPYC, Intel Xeon)."]}